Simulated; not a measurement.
{"formula": "BiCrTe2", "space_group": "R-3m", "property": "plasma frequency and Fermi velocity", "method": {"name": "r²SCAN+rVV10", "program": "The DFT code and BoltzTraP2 26.3.1", "known_error": "In our tests on 28 metals, its plasma frequencies missed the measured ones by 13% in the median and were mostly too high, most of all in the magnets Fe and FeSn, at 1.7 and 2.6 times the measured."}, "notes": ["BoltzTraP2 interpolated the bands from 2520 irreducible k-points. The sums over the Fermi surface are at 300 K, without spin–orbit coupling. The plasma frequency is Drude's, unscreened. All electrons are taken to have one mean free path λ, which isn't calculated. Correlations that make electrons heavier are left out.", "These are the figures of the magnetic order that is given, and can change much with that order.", "The remaining notes are on the crystal's structure and ground state.", "r²SCAN+rVV10 can give a metal moments that are too large, or that the real one lacks, and can choose the wrong order."], "caution": "The crystal's structure or ground state is in some doubt; see the notes after the results.", "values": {"plasma_frequency_eV": 4.24, "rms_fermi_velocity_1e5_m_per_s": 8.56, "resistivity_times_mean_free_path_1e-16_ohm_m2": 24.4, "lowest_plasma_frequency_eV": 0.36, "highest_plasma_frequency_eV": 5.19, "resistivity_times_mean_free_path_along_best_axis_1e-16_ohm_m2": 16.3, "resistivity_times_mean_free_path_along_worst_axis_1e-16_ohm_m2": null}, "structure": {"cell": {"a": 3.83, "c": 27.826}, "sites": [["Bi", "3a", 0, 0, 0], ["Cr", "3b", 0, 0, 0.5], ["Te", "6c", 0, 0, 0.1114]], "relaxed_in": "r²SCAN+rVV10", "starting_structure": "a calculated one from the Alexandria database"}, "ground_state": {"method": "r²SCAN+rVV10", "program": "dft", "energy_above_hull_meV_per_atom": 106, "magnetic_order": "antiferromagnetic", "kind_of_order_is_decided_in_this_method": false}, "notes_on_the_results": {"notes": ["The plasma frequency is 5.19 eV in the ab plane and 0.36 along c, with a root mean square of 4.24. On their own k-mesh, these sums have 0.28 states per eV and atom at the Fermi level.", "The resistivity times λ is 16.3 × 10⁻¹⁶ Ω m² in the ab plane and 3600 along c, with a harmonic mean of 24.4. A product of over 999 isn't given as a value, since it is only rough, and the k-mesh's noise can make it far too low.", "The remaining notes are on the crystal's structure and ground state.", "The magnetic order is undecided, since the lowest states are too close to rank with confidence."]}, "run_times": {"this_property": ["r²SCAN+rVV10 single point with band energies, 16 runs (16 atoms, 800 k-points, spin-polarised): from 89 s (bands at 21 k-points) to 8.3 min (bands at 504 k-points) on 16 vCPUs, summing to 64 min.", "BoltzTraP2, band interpolation and Boltzmann transport, 6 runs (16 atoms, 32 bands): from 9 s (130 irreducible k-points) to 80 s (2,520 irreducible k-points) on 4 vCPUs (AMD EPYC), summing to 2.2 min.", "Together these used 17 vCPU-hours."]}}